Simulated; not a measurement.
{"formula": "Ge3Si13", "space_group": "P1", "property": "relaxed structure and formation energy", "method": {"name": "r²SCAN", "program": "dft", "known_error": "On alloys and other crystals with few anions or none in our tests, it missed measured formation enthalpies by 0.05 eV per atom and volumes by 1.5% on average. Its competing phases and elements may have used one too. Put on one zero, their energies agreed within 0.13 meV per atom in nine of ten, but about one magnetic run in fifty ended in another state."}, "notes": ["A learned potential took the relaxation's first steps, and DFT finished it. No distortion of lower symmetry was looked for, except any that an order of spins or orbitals brings, so the crystal may be unstable against one.", "The hull is built from a list of measured and predicted phases of these elements, in the same method. Most of those were relaxed by a learned potential and then loosely by DFT, which in a few left the potential's cell as it was.", "A label such as Ge1 counts that element's sites, in the structure's order.", "The formation energy is relative to diamond Ge and diamond Si."], "structure": {"cell": {"a": 6.714, "b": 8.667, "c": 12.257, "alpha": 106.43, "beta": 90, "gamma": 104.97}, "sites": [["Ge", "1a", 0, 0, 0], ["Ge", "1a", 0.0032, 0.497, 0.2536], ["Ge", "1a", 0.1283, 0.8701, 0.1274], ["Ge", "1a", 0.1905, 0.0639, 0.3193], ["Ge", "1a", 0.3793, 0.6246, 0.8759], ["Ge", "1a", 0.8143, 0.4341, 0.9385], ["Si", "1a", 0.0653, 0.1853, 0.6891], ["Si", "1a", 0.0655, 0.6875, 0.4431], ["Si", "1a", 0.13, 0.3708, 0.8758], ["Si", "1a", 0.1901, 0.5599, 0.5647], ["Si", "1a", 0.2516, 0.7503, 0.7496], ["Si", "1a", 0.2558, 0.2512, 0.0017], ["Si", "1a", 0.3173, 0.9346, 0.4436], ["Si", "1a", 0.3197, 0.4359, 0.189], ["Si", "1a", 0.3789, 0.1247, 0.6286], ["Si", "1a", 0.4431, 0.3147, 0.3156], ["Si", "1a", 0.4449, 0.8107, 0.0662], ["Si", "1a", 0.5025, 0.9987, 0.7522], ["Si", "1a", 0.5033, 0.4998, 0.5024], ["Si", "1a", 0.5612, 0.1819, 0.9396], ["Si", "1a", 0.566, 0.6866, 0.1912], ["Si", "1a", 0.6273, 0.3732, 0.626], ["Si", "1a", 0.6268, 0.8721, 0.3786], ["Si", "1a", 0.6854, 0.0616, 0.0664], ["Si", "1a", 0.6932, 0.5614, 0.8108], ["Si", "1a", 0.7492, 0.2452, 0.2538], ["Si", "1a", 0.7527, 0.7488, 0.5031], ["Si", "1a", 0.8139, 0.937, 0.6888], ["Si", "1a", 0.8719, 0.123, 0.3798], ["Si", "1a", 0.8734, 0.6217, 0.1282], ["Si", "1a", 0.9395, 0.8102, 0.8105], ["Si", "1a", 0.9394, 0.3113, 0.5655]], "relaxed_in": "r²SCAN", "before_relaxation": {"source": "a calculated one from the Open Quantum Materials Database", "space_group": "P1", "cell": {"a": 6.748, "b": 8.711, "c": 12.32, "alpha": 106.43, "beta": 90, "gamma": 104.96}, "sites": [["Ge", "1a", 0, 0, 0], ["Ge", "1a", 0.0038, 0.497, 0.2544], ["Ge", "1a", 0.1288, 0.8696, 0.1279], ["Ge", "1a", 0.1914, 0.0647, 0.3205], ["Ge", "1a", 0.3794, 0.6238, 0.8762], ["Ge", "1a", 0.8143, 0.433, 0.9388], ["Si", "1a", 0.0655, 0.1842, 0.6893], ["Si", "1a", 0.0662, 0.6878, 0.4443], ["Si", "1a", 0.1303, 0.3692, 0.8759], ["Si", "1a", 0.1905, 0.5593, 0.5652], ["Si", "1a", 0.2516, 0.7498, 0.7497], ["Si", "1a", 0.257, 0.2514, 0.0023], ["Si", "1a", 0.3181, 0.9343, 0.4447], ["Si", "1a", 0.321, 0.4361, 0.1895], ["Si", "1a", 0.3794, 0.1241, 0.6292], ["Si", "1a", 0.4443, 0.3158, 0.3164], ["Si", "1a", 0.4462, 0.8104, 0.0669], ["Si", "1a", 0.5026, 0.9978, 0.7524], ["Si", "1a", 0.504, 0.4999, 0.5032], ["Si", "1a", 0.5606, 0.1804, 0.9397], ["Si", "1a", 0.5665, 0.6869, 0.1921], ["Si", "1a", 0.6275, 0.3725, 0.6263], ["Si", "1a", 0.6274, 0.8722, 0.3795], ["Si", "1a", 0.685, 0.0615, 0.067], ["Si", "1a", 0.6937, 0.5606, 0.8107], ["Si", "1a", 0.7491, 0.2447, 0.2544], ["Si", "1a", 0.7531, 0.7486, 0.5037], ["Si", "1a", 0.8139, 0.9364, 0.689], ["Si", "1a", 0.8715, 0.1231, 0.3806], ["Si", "1a", 0.873, 0.6214, 0.1289], ["Si", "1a", 0.9395, 0.8091, 0.8102], ["Si", "1a", 0.9397, 0.311, 0.5662]]}}, "values": {"formation_energy_eV_per_atom": 0.005, "energy_above_hull_meV_per_atom": 5, "cohesive_energy_eV_per_atom": 4.52, "band_gap_eV": 0.75, "gap_is_direct": false, "least_direct_gap_eV": 0.87, "density_g_per_cm3": 2.94, "volume_Å3_per_atom": 20.59, "magnetic_order": "none", "dimensions_of_bonding": 3, "is_polar": true, "nearest_neighbours_Å": {"Si–Si": 2.35, "Ge–Si": 2.38}, "neighbours": {"Ge1 and Ge4": "3 Si at 2.39 to 2.40 Å and 1 Ge at 2.44 Å", "Ge2, Ge5 and Ge6": "4 Si at 2.39 to 2.40 Å [tetrahedron]", "Ge3": "2 Si at 2.38 and 2.39 Å and 2 Ge at 2.44 Å", "Si1, Si4, Si9, Si12, Si13, Si15, Si16, Si17, Si21, Si22 and Si26": "4 Si at 2.35 to 2.37 Å [tetrahedron]", "Si2, Si5, Si6, Si7, Si8, Si10, Si14, Si18, Si20, Si23 and Si25": "3 Si at 2.35 to 2.36 Å and 1 Ge at 2.39 to 2.40 Å", "Si3, Si11 and Si19": "2 Si at 2.35 to 2.36 Å and 2 Ge at 2.39 to 2.40 Å", "Si24": "1 Si at 2.35 Å and 3 Ge (1 at 2.38 and 2 at 2.39 Å)"}, "lowest_mixture_of_other_formulas": [{"formula": "Si", "share_of_atoms": 0.812}, {"formula": "Ge", "share_of_atoms": 0.188}], "energy_above_that_mixture_meV_per_atom": 5}, "notes_on_the_results": {"notes": ["No moments survive from a start with parallel spins.", "The band gap is indirect, from Γ to a point near k = (0.41, −0.58, 0.35). The least direct gap lies at a point near k = (0.03, 0.04, 0.04). Here k is in the reciprocal axes of the conventional cell.", "At its size, the gap in r²SCAN is typically 20 to 40% too narrow, by our tests, and can be under half the real one."]}, "run_times": {"relaxation_and_ground_state": ["The learned potential PET-MAD, first guess at the structure, which DFT may not use (32 atoms): 12 s on 4 vCPUs (AMD EPYC).", "r²SCAN single point, 2 runs (32 atoms): 20 s (18 k-points, spin-polarised) and 20 s (64 k-points) on 16 vCPUs (AMD EPYC).", "r²SCAN relaxation (32 atoms, 36 k-points, 4 steps): 27 s on 16 vCPUs (AMD EPYC).", "r²SCAN single point with band energies, 4 runs (32 atoms, 40 k-points): from 25 s (bands at 15 k-points) to 76 s (bands at 128 k-points) on 16 vCPUs (AMD EPYC), summing to 3.1 min.", "Together these used 69 vCPU-minutes."]}}